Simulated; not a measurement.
{"conductor": "AuAl2 (fluorite)", "fault": "antiphase boundary on (0 1 1), with the vector 1/2[1 0 0]", "series": ["Planar faults in AuAl2 (fluorite)", "The antiphase boundary on (0 1 1), with the vector 1/2[1 0 0], in fluorite conductors"], "method_of_the_energies": "Plane-wave PAW DFT in our DFT code, at 0 K, without vibrations or spin–orbit coupling. The periodic cell has 54 atoms, and two faults about 19 Å apart, which an inversion makes alike. r²SCAN relaxed its atoms (to 0.015 eV/Å, on a coarser mesh, and without the program's test for saddles) and its third vector. The energies are single points on a mesh of 472 k-points in the whole zone, in 2 layers along the normal, with a Gaussian smearing of 0.15 eV extrapolated to none, and with the search for lower electronic states on. Those in PBEsol and RPBE are on r²SCAN's structures, scaled evenly to each method's own bulk volume. The plane waves fade out smoothly around 450 eV in r²SCAN, 450 eV in PBEsol and 450 eV in RPBE. The fault's energy is the excess over the perfect crystal, on the same k-points in the plane, so that much of their error cancels.", "method_of_the_resistance": "Landauer transmission at zero bias between two semi-infinite perfect crystals, from plane-wave PAW DFT in our DFT code, in r²SCAN, PBEsol, LAK (the meta-GGA of Lebeda, Aschebrock and Kümmel) and PBEsol+SOC (with spin–orbit coupling), all on one structure. The junction's potential comes from a slab of 72 atoms, with about 15 Å or more of each crystal, k-points that span 38 Å or more, a Gaussian smearing of 0.1 eV and no search for lower electronic states. The program then solved that slab again with Fermi–Dirac occupations at 300 K, on k-points that it chose for an error of 2% in the resistance (476 inequivalent ones in r²SCAN, where the table of runs counts the first run's). Each crystal's potential comes from a bulk run of its own. The plane waves fade out smoothly around 420 eV in r²SCAN, 330 eV in PBEsol, 570 eV in LAK and 330 eV in PBEsol+SOC. The conductance per area, G, is averaged over the electrons' energies at 300 K, with the atoms at rest, and is summed over 1,150 inequivalent k-points in r²SCAN, which the program refined. With G₁ and G₂ the perfect crystals' ballistic conductances, the specific resistance is 1/G − (1/G₁ + 1/G₂)/2, a formula that takes the arriving electrons' directions to be randomised. 1 fΩ m² is 10⁻¹⁵ Ω m². The junction is one fault of the periodic cell, cut midway to the next on each side, and not relaxed again.", "structure_found_by": "The crystal above a plane was moved by the vector. r²SCAN relaxed that from a shaken start, in its smallest repeat. So it's the sharp fault, with no search for a wider or rebuilt one.", "tests": "For four faults in Cu, Ru and NiAl, a cell about 1.5 times as long, on finer meshes, changed the energy by under 1% and the resistance by under 3%. On 15 ordered grain boundaries in 11 conductors, 25 Å of each crystal in the slab changed the resistance by at most 0.5%. As a second code, SIESTA with TBtrans repeated 21 of our smaller general boundaries and faults in PBEsol, on the same structures and by the same formula. Of those, 9 had guests, and all were drawn at random. Our DFT code's whole resistance differed from SIESTA's by a median 0.9%, and by at most 19%.", "lab_check": "We found no usable measurement of the resistance of a boundary or fault in such a compound. On elemental metals' clean boundaries this method missed its lab check, as in earlier studies, since real polycrystals resisted up to several times as much. These energies haven't been compared with measurements.", "geometry": {"r²SCAN_lattice_constants_A": [6.012, 6.012, 6.012], "further_slide_as_it_relaxed_A": 0.0}, "energy_J_m2": {"r²SCAN": 0.685, "PBEsol": 0.603, "RPBE": 0.57}, "resistance": {"r²SCAN": {"specific_resistance_fOhm_m2": 0.63, "conductance_per_fOhm_m2": 0.4934, "perfect_crystal's_ballistic_conductance_per_fOhm_m2": 0.716, "percent_of_channels_reflected": 31.1, "program's_estimate_of_the_k_sum's_error_in_the_conductance_percent": 1.1}, "PBEsol": {"specific_resistance_fOhm_m2": 0.586, "conductance_per_fOhm_m2": 0.5079, "perfect_crystal's_ballistic_conductance_per_fOhm_m2": 0.723, "percent_of_channels_reflected": 29.7, "program's_estimate_of_the_k_sum's_error_in_the_conductance_percent": 1.1}, "LAK": {"specific_resistance_fOhm_m2": 0.638, "conductance_per_fOhm_m2": 0.4929, "perfect_crystal's_ballistic_conductance_per_fOhm_m2": 0.719, "percent_of_channels_reflected": 31.5, "program's_estimate_of_the_k_sum's_error_in_the_conductance_percent": 1.1}, "PBEsol+SOC": {"specific_resistance_fOhm_m2": 0.694, "conductance_per_fOhm_m2": 0.4544, "perfect_crystal's_ballistic_conductance_per_fOhm_m2": 0.664, "percent_of_channels_reflected": 31.5, "program's_estimate_of_the_k_sum's_error_in_the_conductance_percent": 1.1}}, "its_range_across_methods_as_percent_of_their_mean": 17.0, "resistivity_that_one_such_fault_across_a_line_every_10_nm_would_add_uOhm_cm": {"r²SCAN": 6.3, "PBEsol": 5.86, "LAK": 6.38, "PBEsol+SOC": 6.94}, "copper_by_the_same_methods": {"of": "the mean of six asymmetric high-angle grain boundaries", "specific_resistance_fOhm_m2": {"r²SCAN": 0.185, "PBEsol": 0.184, "LAK": 0.19}, "this_one's_over_that": {"r²SCAN": 3.4, "PBEsol": 3.2, "LAK": 3.4}}, "the_fault": {"about": "In r²SCAN, against the perfect crystal with as many atoms. An atom is disturbed if its dozen or so nearest neighbours lie, as a root mean square, over 0.26 Å from their places on either side, where one of the wrong element counts as missing.", "repeat's_area_A2": 25.6, "excess_volume_A3_per_A2": 0.02, "disturbed_atoms_per_nm2": 31.3, "thickness_of_their_layer_A": 6.4, "change_in_pairs_within_2.8_A_per_nm2": {"Al–Al": 7.8, "Al–Au": 0.0, "Au–Au": 0.0}, "shortest_distances_A": {"Al–Al": {"here": 2.73, "in_the_bulk": 3.01}, "Al–Au": {"here": 2.58, "in_the_bulk": 2.6}, "Au–Au": {"here": 3.09, "in_the_bulk": 4.25}}, "roomiest_hole's_distance_to_its_atoms_A": {"here": 2.61, "in_the_bulk": 2.6}}, "structure": {"repeat_in_the_plane_A": [[4.2512, 0.0, 0.0], [0.0, 6.0121, 0.0]], "lower_crystal": {"fills_the_heights_below_A": -1.063, "vectors_A": [[-4.2512, 0.0, 0.0], [0.0, -6.0121, 0.0], [2.1256, 3.006, 2.1256]], "atoms_A": [["Al", 2.126, 4.509, 0.0], ["Al", 2.126, 1.503, 4.251], ["Au", 2.126, 6.012, -2.126]]}, "atoms_between_A": [["Al", 2.127, 4.509, -0.001], ["Au", 0.0, 3.006, 0.0], ["Al", 2.125, 1.504, 0.001], ["Al", 0.002, 1.504, 2.128], ["Au", 2.127, -0.001, 2.128], ["Al", 0.0, 4.507, 2.129], ["Al", 2.127, 1.509, 4.25], ["Al", 2.13, 4.502, 4.25], ["Au", 0.003, 3.006, 4.253], ["Al", 0.004, 4.508, 6.358], ["Al", 0.007, 1.504, 6.358], ["Au", 2.131, 0.0, 6.371], ["Au", 0.006, 3.006, 8.452], ["Al", 2.131, 1.364, 8.558], ["Al", 2.133, 4.651, 8.559], ["Al", 0.013, 4.651, 10.593], ["Al", 0.011, 1.365, 10.594], ["Au", 2.138, 3.008, 10.699], ["Au", 0.013, 0.001, 12.781], ["Al", 2.14, 1.505, 12.793], ["Al", 2.137, 4.508, 12.794], ["Au", 2.141, 3.006, 14.899], ["Al", 0.017, 4.502, 14.901], ["Al", 0.014, 1.51, 14.902], ["Al", 2.144, 1.503, 17.022], ["Al", 2.142, 4.506, 17.024], ["Au", 0.017, -0.002, 17.024], ["Al", 0.021, 4.505, 19.151], ["Au", 2.145, 3.003, 19.152], ["Al", 0.019, 1.5, 19.153]], "upper_crystal": {"fills_the_heights_above_A": 20.215, "vectors_A": [[-4.2512, 0.0, 0.0], [0.0, -6.0121, 0.0], [2.1256, 3.006, 2.1256]], "atoms_A": [["Al", 4.271, 4.506, 14.901], ["Al", 4.271, 1.5, 19.152], ["Au", 4.271, 6.009, 12.775]]}}, "run_times": ["r²SCAN relaxation of the bulk, in our DFT code (3 atoms): 7 s on 16 vCPUs (Intel Xeon).", "r²SCAN relaxation of the faulted cell, in our DFT code (54 atoms): 104 s on 16 vCPUs (Intel Xeon).", "r²SCAN single points of the grains' perfect crystals, in our DFT code, 2 runs (3 atoms): 21 to 53 s each on 16 vCPUs (AMD EPYC, Intel Xeon).", "r²SCAN single point of the bicrystal, in our DFT code (54 atoms): 35 s on one H100.", "PBEsol relaxation of the bulk, in our DFT code (3 atoms): 28 s on 16 vCPUs (Intel Xeon).", "PBEsol single point of the bicrystal, in our DFT code (54 atoms): 21 s on one H100.", "PBEsol single points of the grains' perfect crystals, in our DFT code (3 atoms): 16 s on one H100.", "RPBE relaxation of the bulk, in our DFT code (3 atoms): 19 s on 16 vCPUs (Intel Xeon).", "RPBE single point of the bicrystal, in our DFT code (54 atoms): 29 s on one H100.", "RPBE single points of the grains' perfect crystals, in our DFT code (3 atoms): 13 s on one H100.", "r²SCAN transmission in our DFT code (72 atoms): 124 s on one H100.", "PBEsol transmission in our DFT code (72 atoms): 2,225 s on 32 vCPUs (Intel Xeon).", "LAK transmission in our DFT code (72 atoms): 118 s on one H100.", "PBEsol+SOC transmission in our DFT code (72 atoms): 345 s on one H100."]}